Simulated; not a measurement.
{"formula": "Ag4SnSe4", "space_group": "Cmcm", "property": "Bader charges", "method": {"name": "r²SCAN+rVV10, with Bader's analysis of the density", "program": "our DFT code", "known_error": "In our tests on over 100 crystals, our DFT code's and VASP's mean charges of an element differed by 0.01 e in the median, and by about 0.3 e at most, in perchlorates, where our DFT code's match a calculation with all the electrons."}, "notes": ["A Bader charge is not an oxidation state: in a salt it's usually smaller, and in an alloy it also counts how the atoms share the space.", "Our own script averages the atoms' charges, and gives any maximum of the density on a bond between two like atoms of a non-metal or metalloid to those atoms.", "Electrons between the atoms, as in an electride, count as an atom's unless the density has a maximum there.", "The values leave out spin–orbit coupling.", "The remaining notes are on the crystal's structure and ground state.", "The ground state's band edges weren't searched for again with spin–orbit coupling, so its gap with that may be too wide. The ground state's two gaps alone don't show whether spin–orbit coupling has inverted the bands.", "r²SCAN+rVV10 puts Cu's and Ag's filled d levels too high, so such a compound's gap is typically 0.6 to 1.1 eV too narrow, and can close."], "values": {"mean_charges_e": {"Ag": 0.34, "Sn": 1.26, "Se": -0.65}, "mean_basin_volumes_Å3": {"Ag": 21.7, "Sn": 22.1, "Se": 29.4}}, "structure": {"cell": {"a": 11.081, "b": 9.326, "c": 8.761}, "sites": [["Ag", "8e", 0.1769, 0, 0], ["Ag", "8g", 0.1439, 0.2148, 0.25], ["Sn", "4c", 0, 0.6442, 0.25], ["Se", "8f", 0, 0.1983, 0.5117], ["Se", "8g", 0.1938, 0.4935, 0.25]], "relaxed_in": "r²SCAN+rVV10", "starting_structure": "a calculated one from the Alexandria database"}, "ground_state": {"method": "r²SCAN+rVV10", "program": "our DFT code", "energy_above_hull_meV_per_atom": 57, "magnetic_order": "none"}, "run_times": {"this_property": ["Our DFT code, r²SCAN+rVV10 single point with Bader charges (18 atoms, 192 k-points): 29 s on 16 vCPUs (AMD EPYC)."]}}